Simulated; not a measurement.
{"formula": "CsAg2GaF6", "space_group": "R-3", "property": "effective masses", "method": {"name": "r²SCAN without spin–orbit coupling or phonons, as the bare bands' conductivity masses, averaged over each edge's carriers at 300 K", "program": "The DFT code and BoltzTraP2 26.3.1", "known_error": "We have no test on bands as narrow as its holes', whose masses depend strongly on the functional, and whose real carriers often hop as small polarons, while in our tests the electrons' masses of 12 semiconductors were 8% off HSE06's."}, "notes": ["A carrier's mass is the harmonic mean over directions.", "The distance to the next band is the least at one k-point, among the states within 0.1 eV of the edge.", "Coordinates of k are in the reciprocal axes of the conventional cell.", "The remaining notes are on the crystal's structure and ground state.", "r²SCAN puts Cu's and Ag's filled d levels too high, so such a compound's gap is typically 1 to 2 eV too narrow, and can close."], "values": {"electron_mass_mₑ": 0.5, "electron_masses_by_direction_mₑ": {"in the ab plane": 0.48, "along c": 0.52}, "electron_density_of_states_mass_mₑ": 0.49, "effective_density_of_conduction_states_at_300_K_per_cm3": 8.6e+18, "conduction_bottom_at": "Γ", "distance_to_the_next_conduction_band_eV": 3.22, "hole_mass_mₑ": 28, "hole_masses_by_direction_mₑ": {"in the ab plane": 31, "along c": 24}, "hole_density_of_states_mass_mₑ": 35, "effective_density_of_valence_states_at_300_K_per_cm3": 5.1e+21, "valence_top_at": "near k = (0.37, −0.17, 0.27)", "distance_to_the_next_valence_band_eV": 0.0}, "structure": {"cell": {"a": 6.321, "c": 14.742}, "sites": [["Cs", "3a", 0, 0, 0], ["Ag", "6c", 0, 0, 0.2798], ["Ga", "3b", 0, 0, 0.5], ["F", "18f", 0.0464, 0.2632, 0.4244]], "relaxed_in": "r²SCAN", "starting_structure": "a calculated one from the Alexandria database"}, "ground_state": {"method": "r²SCAN", "program": "dft", "energy_above_hull_meV_per_atom": 47, "magnetic_order": "none"}, "notes_on_the_results": {"notes": ["The valence band comes within 0.02 eV of its top at Γ too."]}, "run_times": {"this_property": ["r²SCAN single point with band energies, 3 runs (10 atoms, 4×4×4 k-mesh): from 7 s (bands at 1 k-point) to 18 s (bands at 94 k-points) on 4 vCPUs (Intel Xeon), summing to 41 s.", "r²SCAN single point with band energies, 3 runs (10 atoms, 4×4×4 k-mesh): from 7 s (bands at 138 k-points) to 18 s (bands at 320 k-points) on 16 vCPUs (Intel Xeon), summing to 39 s.", "BoltzTraP2, band interpolation and Boltzmann transport (10 atoms, 5 bands, 256 irreducible k-points): 6 s on 4 vCPUs (AMD EPYC).", "Together these used 14 vCPU-minutes."]}}